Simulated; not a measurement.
{"formula": "LiSrHg2F8", "space_group": "P-1", "property": "electric field gradients and quadrupole couplings", "method": {"name": "r²SCAN", "program": "dft", "known_error": "These runs use the DFT code's usual PAW data, as the ground state did."}, "notes": ["The gradients are for atoms at rest. Vzz is the tensor's principal value of largest size. A coupling is the size of eQVzz/h, for the isotope's tabulated quadrupole moment Q (Stone, IAEA, INDC(NDS)-0833, 2021). A site's number counts its element's sites in the structure's order.", "Spin–orbit coupling is left out, which can move the gradients at and beside Hg. In our tests it moved some heavy elements' by next to nothing, and Bi's in Bi₂Se₃ by over half.", "We haven't compared a gradient at Hg with measurement, so the known error doesn't cover it.", "The gradients are those of the magnetic state, whose order, uneven filling of the orbitals or slight distortion can give a site a gradient or an asymmetry that the structure's symmetry forbids. Where it makes a site's atoms differ, the largest is given. An NQR line leaves out the hyperfine field of that order, which would split it.", "The remaining notes are on the crystal's structure and ground state.", "Without a U, r²SCAN can turn an insulating oxide or halide with moments into a metal.", "r²SCAN can give a metal moments that are too large, or that the real one lacks, and can choose the wrong order."], "caution": "Some of these results are doubtful; see the notes after them.", "structure": {"cell": {"a": 4.038, "b": 5.443, "c": 7.823, "alpha": 90.41, "beta": 88.57, "gamma": 86.14}, "sites": [["Li", "1a", 0, 0, 0], ["Sr", "1b", 0, 0, 0.5], ["Hg", "2i", 0.4712, 0.5312, 0.7704], ["F", "2i", 0.0518, 0.8164, 0.7941], ["F", "2i", 0.0518, 0.6654, 0.2864], ["F", "2i", 0.4431, 0.2475, 0.9585], ["F", "2i", 0.4722, 0.2518, 0.4601]], "relaxed_in": "r²SCAN", "starting_structure": "a calculated one from the Alexandria database"}, "values": {"sites": {"Li": {"Vzz_1e21_V_per_m2": -0.24, "asymmetry": 0.52, "isotope": "7Li", "quadrupole_coupling_size_MHz": 0.232, "highest_NQR_line_MHz": 0.121}, "Sr": {"Vzz_1e21_V_per_m2": -1.39, "asymmetry": 0.99, "isotope": "87Sr", "quadrupole_coupling_size_MHz": 10.3, "highest_NQR_line_MHz": 1.57}, "Hg": {"Vzz_1e21_V_per_m2": 14.9, "asymmetry": 0.74, "Vzz_axis": "at 85° to its shortest bond (to F)", "isotope": "201Hg", "quadrupole_coupling_size_MHz": 139, "highest_NQR_line_MHz": 75.7}, "F1": {"Vzz_1e21_V_per_m2": 9.87, "asymmetry": 0.18}, "F2": {"Vzz_1e21_V_per_m2": 12.8, "asymmetry": 0.31}, "F3": {"Vzz_1e21_V_per_m2": 13.7, "asymmetry": 0.32}, "F4": {"Vzz_1e21_V_per_m2": 11.0, "asymmetry": 0.04}}}, "ground_state": {"method": "r²SCAN", "program": "dft", "energy_above_hull_meV_per_atom": 61, "magnetic_order": "ferromagnetic", "kind_of_order_is_decided_in_this_method": false}, "notes_on_the_results": {"notes": ["At Li, Sr, F1, F2, F3 and F4, a coarser mesh of k-points may change the gradient by up to a quarter, or by 0.04 × 10²¹ V/m² where it is small.", "Where the asymmetry is near 1, Vzz's sign and axis say little.", "The remaining notes are on the crystal's structure and ground state.", "The magnetic order is undecided, since the lowest states are too close to rank with confidence.", "The ground state's Fermi level lies about 0.2 eV below a gap of about 2.8 eV, with 1 hole between them for every 12 atoms."]}, "run_times": {"this_property": ["r²SCAN single point with electric field gradients (12 atoms, 1,088 k-points, spin-polarised): 42 s on 16 vCPUs (Intel Xeon).", "r²SCAN single point with electric field gradients on a coarser k-mesh as a check (12 atoms, 540 k-points, spin-polarised): 42 s on 16 vCPUs (Intel Xeon).", "Together these used 22 vCPU-minutes."]}}